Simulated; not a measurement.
{"formula": "CeRhIn5", "space_group": "P4/mmm", "property": "the elastic constants, and the bulk, shear and Young's moduli, in HSE06+D3", "method": {"name": "small strains in HSE06, starting from the crystal as relaxed in HSE06+D3", "program": "dft", "run_in": "HSE06+D3", "as_run": ["There are no reliable elastic constants in HSE06+D3. A cell's moments in r²SCAN differ between the two k-meshes, so it can't correct for the coarse k-mesh."], "in_general": "The crystal is relaxed in HSE06, with D3 dispersion if its ground state is in HSE06+D3 or has layers, chains or molecules, and strained slightly along each independent direction, in its magnetic order. Each cell's atoms are relaxed on a coarse k-mesh, and r²SCAN's change of stress on a fine one corrects for that, except in magnetic, correlated or nearly gapless insulators. The moduli are Hill's means at 0 K. The DFT code relaxes the crystal and each strained cell's atoms, and gives the stresses. Our own scripts combine them and fit the constants."}, "caution": "Some of these results are doubtful; see the notes after them.", "structure": {"cell": {"a": 4.58, "c": 7.446}, "sites": [["Ce", "1a", 0, 0, 0], ["Rh", "1b", 0, 0, 0.5], ["In", "1c", 0.5, 0.5, 0], ["In", "4i", 0, 0.5, 0.3043]], "relaxed_in": "HSE06+D3", "starting_structure": "a calculated one from the Materials Project"}, "values": {"bulk_modulus_in_HSE06+D3_in_GPa": null, "shear_modulus_in_HSE06+D3_in_GPa": null, "Young's_modulus_in_HSE06+D3_in_GPa": null}, "notes_on_the_results": {"notes": ["There are no reliable elastic constants in HSE06+D3. A cell's moments in r²SCAN differ between the two k-meshes, so it can't correct for the coarse k-mesh.", "A linear fit to the stresses all the same gives, in GPa, C₁₁ = 173, C₁₂ = 46.6, C₁₃ = 49.9, C₃₃ = 158, C₄₄ = 55.3, C₆₆ = 48.9 (atoms relaxed under strains of about 2%, x along a and y in the plane of a and b). Hill's mean of those gives a bulk modulus of 88.4 GPa and a shear modulus of 55.5 GPa. These numbers may be far off, and don't count as results."]}, "run_times": {"this_calculation": ["r²SCAN+rVV10 relaxation in a fixed cell for the elastic constants, 5 runs (14 atoms, 9×9×9 k-mesh, spin-polarised): from 3.1 min (3 steps) to 7.7 min (4 steps) on 16 vCPUs, summing to 30 min.", "HSE06+D3 relaxation in a fixed cell for the elastic constants, 5 runs (14 atoms, 16 k-points, spin-polarised, 3 steps): 4.6 to 18 min each on 16 vCPUs, summing to 49 min.", "r²SCAN+rVV10 single point for the elastic constants, 9 runs (14 atoms, spin-polarised): from 43 s (16 k-points) to 2.4 min (32 k-points) on 4 vCPUs (AMD EPYC), summing to 10 min.", "r²SCAN+rVV10 single point for the elastic constants, 5 runs (14 atoms, 9×9×9 k-mesh, spin-polarised): 2.3 to 8.1 min each on 16 vCPUs (Intel Xeon), summing to 27 min.", "HSE06+D3 single point for the elastic constants, 4 runs (14 atoms, 32 k-points, spin-polarised): 9.8 to 36 min each on 16 vCPUs (Intel Xeon), summing to 79 min.", "Together these used 50 vCPU-hours."]}}